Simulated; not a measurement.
{"material": "amorphous AlLuO₃ on 4H-SiC", "family": "amorphous insulators on GaN and silicon carbide", "design": {"channel": "4H-SiC", "host": "Lu", "guest": "Al", "share": 0.5, "nitrogen": 0}, "what": "one periodic stack of amorphous AlLuO₃ and 4H-SiC(0001), with two interfaces", "formula": "Al21Lu21C120H24O75Si120", "method": "Quenched from the melt with the learned potential PET-MAD, and partly relaxed in r²SCAN with the channel's inner planes held. The barriers use this stack's line-up, HSE06 edges for the channel, and dielectric-dependent PBE0 edges for the vibrating glass. The channel is two mirrored halves, whose backs are capped with hydrogen and face each other across a gap.", "check_against_measurements": {"summary": "Barriers for holes were compared with 18 photoemission values from three groups, mostly of simple oxides on GaN. A change of insulator within one group's values was 0.63 eV off, against 1.03 eV for predicting no change, but among the metal oxides alone it was hardly better than predicting no change. Barriers for electrons failed the same check (1.6 eV off, no better than no change), and oxynitrides, the interface's own dipole and the other properties are unchecked.", "properties": {"barrier for holes": {"bar": "missed, with an error in a change of 0.63 eV, where 0.5 was allowed and predicting no change gives 1.03", "least_change_taken_as_resolved": "0.65 eV"}}, "failed": {"barrier for electrons": "an error in a change of 1.63 eV, against a bar of 0.50 and 1.60 for predicting no change"}}, "known_limit": "Against 12 measured cases on GaN and SiC, ten of this method's conduction edges were within about 0.8 eV, as often high as low. MgO's was about 3 eV too low, and that of an oxide of Al and Ti 1.5 eV too high. So a change in the barrier for electrons between insulators was no better than predicting none.", "caveats": ["By our own rule, a cell is partly crystallised if its cations' strongest Bragg peak is over half a perfect crystal's. Glassy ones have 0.15 to 0.4 of it, and some lie between.", "The hybrid's gaps of these glasses can miss those of real films by about 2 eV either way. Silica's is 9.9 eV against a measured 8.9 (Afanas'ev and Stesmans, 2000), and MgO's barriers on GaN are 2.3 eV for holes and 0.1 for electrons, against a measured 1.2 and 2.8 (Supardan and colleagues, 2019)."], "against_photoemission": "This very pair wasn't compared. In the check's Al₂O₃ on 4H-SiC, the insulator's conduction edge over the channel's valence edge is 0.82 eV below one group's measured value, and the barrier for holes is 0.71 eV above one group's measured value. In the check's Al₂Hf₂O₇ on 4H-SiC, the insulator's conduction edge over the channel's valence edge is 0.24 eV below one group's measured value, and the barrier for holes is 1.01 eV above one group's measured value. This design may miss by another amount.", "quench_ps": 13.8, "partly_crystallised": false, "strongest_bragg_peak_of_the_cations": 0.222, "barriers_ev": {"electrons": 0.602, "holes": 2.658}, "r2scan_gap_at_one_k_point_ev": 3.137, "largest_force_left_ev_angstrom": 0.101, "structure_from_learned_potential": {"lattice_angstrom": [[9.228, 5.328, 0.0], [-9.228, 5.328, 0.0], [0.0, 0.0, 44.908]], "sites_fractional": [["Si", 0.0012, 0.508, 0.6104], ["Si", 0.1653, 0.8341, 0.6113], ["Si", 0.0007, 0.0016, 0.6116], ["Si", 0.1619, 0.3324, 0.6103], ["Si", 0.3347, 0.6645, 0.6126], ["Si", 0.3343, 0.1653, 0.6107], ["Si", 0.4953, 0.4971, 0.6087], ["Si", 0.6684, 0.8401, 0.6081], ["Si", 0.5005, 0.9991, 0.6094], ["Si", 0.6643, 0.3351, 0.6108], ["Si", 0.8282, 0.6673, 0.6113], ["Si", 0.8337, 0.1764, 0.6104], ["C", 0.1705, 0.6708, 0.5973], ["C", 0.3322, 0.999, 0.5965], ["C", 0.1666, 0.1665, 0.5972], ["C", 0.3293, 0.4979, 0.5963], ["C", 0.4983, 0.8319, 0.596], ["C", 0.4982, 0.3321, 0.596], ["C", 0.6639, 0.6681, 0.5963], ["C", 0.8373, 0.0077, 0.5967], ["C", 0.6654, 0.169, 0.5962], ["C", 0.831, 0.5026, 0.5967], ["C", 0.9975, 0.8335, 0.5975], ["C", 0.9997, 0.3388, 0.5963], ["Si", 0.1679, 0.6677, 0.5548], ["Si", 0.3328, 0.9995, 0.5543], ["Si", 0.1666, 0.1664, 0.5545], ["Si", 0.3322, 0.4996, 0.5542], ["Si", 0.4989, 0.8325, 0.5541], ["Si", 0.4996, 0.3327, 0.5541], ["Si", 0.6663, 0.6667, 0.5541], ["Si", 0.8347, 0.002, 0.5543], ["Si", 0.6666, 0.1673, 0.5542], ["Si", 0.8328, 0.5005, 0.5545], ["Si", 0.9995, 0.8332, 0.5547], ["Si", 0.9998, 0.3343, 0.5542], ["C", 0.1667, 0.5, 0.5403], ["C", 0.3333, 0.8333, 0.5403], ["C", 0.1667, 1.0, 0.5403], ["C", 0.3333, 0.3333, 0.5403], ["C", 0.5, 0.6667, 0.5403], ["C", 0.5, 0.1667, 0.5403], ["C", 0.6667, 0.5, 0.5403], ["C", 0.8333, 0.8333, 0.5403], ["C", 0.6667, 1.0, 0.5403], ["C", 0.8333, 0.3333, 0.5403], ["C", 0.0, 0.6667, 0.5403], ["C", 0.0, 0.1667, 0.5403], ["Si", 0.1667, 0.5, 0.4981], ["Si", 0.3333, 0.8333, 0.4981], ["Si", 0.1667, 1.0, 0.4981], ["Si", 0.3333, 0.3333, 0.4981], ["Si", 0.5, 0.6667, 0.4981], ["Si", 0.5, 0.1667, 0.4981], ["Si", 0.6667, 0.5, 0.4981], ["Si", 0.8333, 0.8333, 0.4981], ["Si", 0.6667, 1.0, 0.4981], ["Si", 0.8333, 0.3333, 0.4981], ["Si", 0.0, 0.6667, 0.4981], ["Si", 0.0, 0.1667, 0.4981], ["C", 0.1667, 0.6667, 0.4841], ["C", 0.3333, 0.0, 0.4841], ["C", 0.1667, 0.1667, 0.4841], ["C", 0.3333, 0.5, 0.4841], ["C", 0.5, 0.8333, 0.4841], ["C", 0.5, 0.3333, 0.4841], ["C", 0.6667, 0.6667, 0.4841], ["C", 0.8333, 0.0, 0.4841], ["C", 0.6667, 0.1667, 0.4841], ["C", 0.8333, 0.5, 0.4841], ["C", 0.0, 0.8333, 0.4841], ["C", 0.0, 0.3333, 0.4841], ["Si", 0.1667, 0.6667, 0.442], ["Si", 0.3333, 0.0, 0.442], ["Si", 0.1667, 0.1667, 0.442], ["Si", 0.3333, 0.5, 0.442], ["Si", 0.5, 0.8333, 0.442], ["Si", 0.5, 0.3333, 0.442], ["Si", 0.6667, 0.6667, 0.442], ["Si", 0.8333, 0.0, 0.442], ["Si", 0.6667, 0.1667, 0.442], ["Si", 0.8333, 0.5, 0.442], ["Si", 0.0, 0.8333, 0.442], ["Si", 0.0, 0.3333, 0.442], ["C", 1.0, 0.5, 0.4281], ["C", 0.1667, 0.8333, 0.4281], ["C", 0.0, 0.0, 0.4281], ["C", 0.1667, 0.3333, 0.4281], ["C", 0.3333, 0.6667, 0.4281], ["C", 0.3333, 0.1667, 0.4281], ["C", 0.5, 0.5, 0.4281], ["C", 0.6667, 0.8333, 0.4281], ["C", 0.5, 1.0, 0.4281], ["C", 0.6667, 0.3333, 0.4281], ["C", 0.8333, 0.6667, 0.4281], ["C", 0.8333, 0.1667, 0.4281], ["Si", 1.0, 0.5, 0.386], ["Si", 0.1667, 0.8333, 0.386], ["Si", 0.0, 0.0, 0.386], ["Si", 0.1667, 0.3333, 0.386], ["Si", 0.3333, 0.6667, 0.386], ["Si", 0.3333, 0.1667, 0.386], ["Si", 0.5, 0.5, 0.386], ["Si", 0.6667, 0.8333, 0.386], ["Si", 0.5, 1.0, 0.386], ["Si", 0.6667, 0.3333, 0.386], ["Si", 0.8333, 0.6667, 0.386], ["Si", 0.8333, 0.1667, 0.386], ["C", 0.1667, 0.6667, 0.3719], ["C", 0.3333, 0.0, 0.3719], ["C", 0.1667, 0.1667, 0.3719], ["C", 0.3333, 0.5, 0.3719], ["C", 0.5, 0.8333, 0.3719], ["C", 0.5, 0.3333, 0.3719], ["C", 0.6667, 0.6667, 0.3719], ["C", 0.8333, 0.0, 0.3719], ["C", 0.6667, 0.1667, 0.3719], ["C", 0.8333, 0.5, 0.3719], ["C", 0.0, 0.8333, 0.3719], ["C", 0.0, 0.3333, 0.3719], ["H", 0.1667, 0.6667, 0.3481], ["H", 0.3333, 0.0, 0.3481], ["H", 0.1667, 0.1667, 0.3481], ["H", 0.3333, 0.5, 0.3481], ["H", 0.5, 0.8333, 0.3481], ["H", 0.5, 0.3333, 0.3481], ["H", 0.6667, 0.6667, 0.3481], ["H", 0.8333, 0.0, 0.3481], ["H", 0.6667, 0.1667, 0.3481], ["H", 0.8333, 0.5, 0.3481], ["H", 0.0, 0.8333, 0.3481], ["H", 0.0, 0.3333, 0.3481], ["Si", 0.9982, 0.5006, 0.0026], ["Si", 0.1652, 0.834, 0.0022], ["Si", 0.9992, 0.0008, 0.9991], ["Si", 0.1635, 0.334, 0.9992], ["Si", 0.3329, 0.6669, 0.0012], ["Si", 0.3377, 0.1653, 0.9992], ["Si", 0.5023, 0.5012, 0.9978], ["Si", 0.6657, 0.8316, 0.9986], ["Si", 0.503, 0.9962, 0.0006], ["Si", 0.6682, 0.333, 0.9989], ["Si", 0.8331, 0.6659, 0.9987], ["Si", 0.8303, 0.1654, 0.0003], ["C", 0.1672, 0.6679, 0.015], ["C", 0.3349, 0.9983, 0.0141], ["C", 0.1687, 0.1679, 0.0124], ["C", 0.3335, 0.4995, 0.0128], ["C", 0.5003, 0.8299, 0.0143], ["C", 0.5007, 0.3345, 0.0127], ["C", 0.6665, 0.6664, 0.013], ["C", 0.8316, 0.9981, 0.0133], ["C", 0.6647, 0.1654, 0.0144], ["C", 0.832, 0.5003, 0.0142], ["C", 0.9989, 0.8339, 0.0138], ["C", 0.9987, 0.3328, 0.0145], ["Si", 0.167, 0.6671, 0.0568], ["Si", 0.3339, 0.0001, 0.0563], ["Si", 0.1672, 0.1671, 0.0554], ["Si", 0.3337, 0.4997, 0.0556], ["Si", 0.5006, 0.8328, 0.0563], ["Si", 0.5002, 0.3339, 0.0554], ["Si", 0.6665, 0.6665, 0.0554], ["Si", 0.8328, 0.9992, 0.0557], ["Si", 0.6663, 0.1667, 0.0561], ["Si", 0.8324, 0.4998, 0.0561], ["Si", 0.9993, 0.8334, 0.056], ["Si", 0.9996, 0.3328, 0.0563], ["C", 0.1667, 0.5, 0.07], ["C", 0.3333, 0.8333, 0.07], ["C", 0.1667, 1.0, 0.07], ["C", 0.3333, 0.3333, 0.07], ["C", 0.5, 0.6667, 0.07], ["C", 0.5, 0.1667, 0.07], ["C", 0.6667, 0.5, 0.07], ["C", 0.8333, 0.8333, 0.07], ["C", 0.6667, 1.0, 0.07], ["C", 0.8333, 0.3333, 0.07], ["C", 0.0, 0.6667, 0.07], ["C", 0.0, 0.1667, 0.07], ["Si", 0.1667, 0.5, 0.1121], ["Si", 0.3333, 0.8333, 0.1121], ["Si", 0.1667, 1.0, 0.1121], ["Si", 0.3333, 0.3333, 0.1121], ["Si", 0.5, 0.6667, 0.1121], ["Si", 0.5, 0.1667, 0.1121], ["Si", 0.6667, 0.5, 0.1121], ["Si", 0.8333, 0.8333, 0.1121], ["Si", 0.6667, 1.0, 0.1121], ["Si", 0.8333, 0.3333, 0.1121], ["Si", 0.0, 0.6667, 0.1121], ["Si", 0.0, 0.1667, 0.1121], ["C", 0.1667, 0.6667, 0.1262], ["C", 0.3333, 0.0, 0.1262], ["C", 0.1667, 0.1667, 0.1262], ["C", 0.3333, 0.5, 0.1262], ["C", 0.5, 0.8333, 0.1262], ["C", 0.5, 0.3333, 0.1262], ["C", 0.6667, 0.6667, 0.1262], ["C", 0.8333, 0.0, 0.1262], ["C", 0.6667, 0.1667, 0.1262], ["C", 0.8333, 0.5, 0.1262], ["C", 0.0, 0.8333, 0.1262], ["C", 0.0, 0.3333, 0.1262], ["Si", 0.1667, 0.6667, 0.1682], ["Si", 0.3333, 0.0, 0.1682], ["Si", 0.1667, 0.1667, 0.1682], ["Si", 0.3333, 0.5, 0.1682], ["Si", 0.5, 0.8333, 0.1682], ["Si", 0.5, 0.3333, 0.1682], ["Si", 0.6667, 0.6667, 0.1682], ["Si", 0.8333, 0.0, 0.1682], ["Si", 0.6667, 0.1667, 0.1682], ["Si", 0.8333, 0.5, 0.1682], ["Si", 0.0, 0.8333, 0.1682], ["Si", 0.0, 0.3333, 0.1682], ["C", 1.0, 0.5, 0.1821], ["C", 0.1667, 0.8333, 0.1821], ["C", 0.0, 0.0, 0.1821], ["C", 0.1667, 0.3333, 0.1821], ["C", 0.3333, 0.6667, 0.1821], ["C", 0.3333, 0.1667, 0.1821], ["C", 0.5, 0.5, 0.1821], ["C", 0.6667, 0.8333, 0.1821], ["C", 0.5, 1.0, 0.1821], ["C", 0.6667, 0.3333, 0.1821], ["C", 0.8333, 0.6667, 0.1821], ["C", 0.8333, 0.1667, 0.1821], ["Si", 1.0, 0.5, 0.2243], ["Si", 0.1667, 0.8333, 0.2243], ["Si", 0.0, 0.0, 0.2243], ["Si", 0.1667, 0.3333, 0.2243], ["Si", 0.3333, 0.6667, 0.2243], ["Si", 0.3333, 0.1667, 0.2243], ["Si", 0.5, 0.5, 0.2243], ["Si", 0.6667, 0.8333, 0.2243], ["Si", 0.5, 1.0, 0.2243], ["Si", 0.6667, 0.3333, 0.2243], ["Si", 0.8333, 0.6667, 0.2243], ["Si", 0.8333, 0.1667, 0.2243], ["C", 0.1667, 0.6667, 0.2383], ["C", 0.3333, 0.0, 0.2383], ["C", 0.1667, 0.1667, 0.2383], ["C", 0.3333, 0.5, 0.2383], ["C", 0.5, 0.8333, 0.2383], ["C", 0.5, 0.3333, 0.2383], ["C", 0.6667, 0.6667, 0.2383], ["C", 0.8333, 0.0, 0.2383], ["C", 0.6667, 0.1667, 0.2383], ["C", 0.8333, 0.5, 0.2383], ["C", 0.0, 0.8333, 0.2383], ["C", 0.0, 0.3333, 0.2383], ["H", 0.1667, 0.6667, 0.2621], ["H", 0.3333, 0.0, 0.2621], ["H", 0.1667, 0.1667, 0.2621], ["H", 0.3333, 0.5, 0.2621], ["H", 0.5, 0.8333, 0.2621], ["H", 0.5, 0.3333, 0.2621], ["H", 0.6667, 0.6667, 0.2621], ["H", 0.8333, 0.0, 0.2621], ["H", 0.6667, 0.1667, 0.2621], ["H", 0.8333, 0.5, 0.2621], ["H", 0.0, 0.8333, 0.2621], ["H", 0.0, 0.3333, 0.2621], ["Lu", 0.1744, 0.0741, 0.8098], ["O", 0.5061, 0.9935, 0.6457], ["O", 0.4795, 0.7058, 0.9134], ["Al", 0.3043, 0.7845, 0.8231], ["O", 0.6882, 0.6864, 0.8081], ["Lu", 0.1106, 0.2441, 0.8664], ["O", 0.9166, 0.1071, 0.6984], ["O", 0.4231, 0.5379, 0.7871], ["Al", 0.5968, 0.9465, 0.7791], ["O", 0.0508, 0.1859, 0.7506], ["O", 0.2799, 0.9363, 0.8274], ["O", 0.9793, 0.5307, 0.8566], ["Al", 0.0012, 0.0393, 0.9258], ["O", 0.828, 0.1693, 0.9645], ["Al", 0.7591, 0.5575, 0.7225], ["O", 0.0125, 0.5191, 0.966], ["Al", 0.9911, 0.5419, 0.8175], ["O", 0.6187, 0.4441, 0.8347], ["Lu", 0.6776, 0.3692, 0.8731], ["O", 0.9799, 0.9232, 0.786], ["Lu", 0.2337, 0.1553, 0.7338], ["O", 0.4803, 0.8235, 0.8079], ["O", 0.7423, 0.1059, 0.7929], ["O", 0.6788, 0.858, 0.6445], ["O", 0.1613, 0.842, 0.6483], ["O", 0.32, 0.6705, 0.9633], ["O", 0.8695, 0.7704, 0.8466], ["Al", 0.0663, 0.1623, 0.672], ["O", 0.2251, 0.2604, 0.6942], ["O", 0.4912, 0.4894, 0.6453], ["O", 0.871, 0.3564, 0.8098], ["O", 0.6611, 0.3385, 0.6475], ["O", 0.8316, 0.1949, 0.6472], ["Lu", 0.5539, 0.4038, 0.7891], ["Al", 0.7889, 0.1884, 0.8282], ["Al", 0.1168, 0.6519, 0.8795], ["O", 0.6546, 0.1615, 0.854], ["O", 0.4806, 0.5104, 0.7012], ["O", 0.5025, 0.511, 0.9607], ["Al", 0.1611, 0.6696, 0.9488], ["O", 0.9306, 0.6376, 0.7967], ["Lu", 0.4832, 0.3309, 0.6782], ["O", 0.1656, 0.0506, 0.9142], ["O", 0.6418, 0.285, 0.7662], ["O", 0.5541, 0.0533, 0.7002], ["Al", 0.5937, 0.1946, 0.7294], ["Lu", 0.1883, 0.4012, 0.7825], ["O", 0.3538, 0.95, 0.9188], ["Al", 0.9658, 0.2598, 0.727], ["Lu", 0.1172, 0.6017, 0.7329], ["Lu", 0.9881, 0.7934, 0.681], ["O", 0.5231, 0.6562, 0.8506], ["O", 0.7814, 0.7306, 0.7082], ["Al", 0.5245, 0.6829, 0.8114], ["Al", 0.4579, 0.8833, 0.7201], ["O", 0.8151, 0.6747, 0.6482], ["O", 0.0465, 0.4113, 0.7012], ["Al", 0.8071, 0.2828, 0.7721], ["Lu", 0.3279, 0.4906, 0.9345], ["O", 0.072, 0.9532, 0.7162], ["Al", 0.9862, 0.8724, 0.8757], ["Lu", 0.9531, 0.3333, 0.9358], ["O", 0.0022, 0.0008, 0.9632], ["Lu", 0.8914, 0.9426, 0.7425], ["Lu", 0.2693, 0.4854, 0.6835], ["Al", 0.7533, 0.1317, 0.8844], ["O", 0.8793, 0.8789, 0.9057], ["O", 0.1781, 0.6131, 0.8056], ["Lu", 0.5219, 0.6376, 0.7414], ["O", 0.8819, 0.1505, 0.8561], ["O", 0.1008, 0.8043, 0.8846], ["O", 0.328, 0.2294, 0.7781], ["O", 0.6714, 0.3294, 0.9632], ["O", 0.9947, 0.1874, 0.9102], ["O", 0.1494, 0.2655, 0.8197], ["Al", 0.6777, 0.6229, 0.8506], ["O", 0.6865, 0.5721, 0.8887], ["O", 0.7793, 0.2067, 0.733], ["O", 0.659, 0.5494, 0.7534], ["O", 0.831, 0.6672, 0.9628], ["O", 0.6391, 0.0058, 0.9104], ["O", 0.2963, 0.7181, 0.8618], ["O", 0.5555, 0.8046, 0.704], ["O", 0.49, 0.9735, 0.7541], ["O", 0.415, 0.1642, 0.7134], ["O", 0.3418, 0.6478, 0.6486], ["O", 0.1343, 0.5833, 0.9145], ["Lu", 0.7098, 0.687, 0.9294], ["O", 0.3428, 0.1579, 0.6474], ["Al", 0.2419, 0.9905, 0.9408], ["Lu", 0.6263, 0.6804, 0.6718], ["O", 0.2826, 0.4509, 0.887], ["O", 0.6767, 0.3783, 0.7067], ["O", 0.2761, 0.8051, 0.7087], ["O", 0.6517, 0.8254, 0.9614], ["O", 0.1184, 0.0456, 0.8578], ["Lu", 0.3076, 0.0177, 0.8769], ["Al", 0.3952, 0.6371, 0.8774], ["Al", 0.5424, 0.8696, 0.9369], ["O", 0.7827, 0.2892, 0.9053], ["O", 0.4834, 0.2207, 0.8933], ["O", 0.5109, 0.9801, 0.9643], ["O", 0.67, 0.8511, 0.761], ["O", 0.156, 0.3465, 0.9625], ["O", 0.9977, 0.399, 0.7592], ["Al", 0.8769, 0.7595, 0.8063], ["O", 0.1437, 0.3182, 0.647], ["O", 0.2887, 0.5555, 0.7356], ["Lu", 0.3485, 0.9875, 0.6752], ["O", 0.9372, 0.6023, 0.7096], ["Lu", 0.8532, 0.3907, 0.6763], ["Lu", 0.6982, 0.0151, 0.6755], ["Lu", 0.5652, 0.1619, 0.9318], ["O", 0.0005, 0.5243, 0.6462], ["O", 0.0061, 0.0059, 0.6491], ["O", 0.1643, 0.8271, 0.9639], ["O", 0.3484, 0.1437, 0.9631]]}, "structure_after_r2scan": {"lattice_angstrom": [[9.228, 5.328, 0.0], [-9.228, 5.328, 0.0], [0.0, 0.0, 44.908]], "sites_fractional": [["Si", 0.0019, 0.5085, 0.6103], ["Si", 0.167, 0.8344, 0.6109], ["Si", 0.0019, 0.0015, 0.6114], ["Si", 0.1628, 0.3323, 0.6101], ["Si", 0.3339, 0.6638, 0.6124], ["Si", 0.3348, 0.165, 0.6105], ["Si", 0.4962, 0.4982, 0.6087], ["Si", 0.6686, 0.8398, 0.6086], ["Si", 0.5022, 0.9997, 0.6099], ["Si", 0.6661, 0.3353, 0.6106], ["Si", 0.8307, 0.6679, 0.6111], ["Si", 0.8341, 0.1749, 0.6107], ["C", 0.1704, 0.6705, 0.597], ["C", 0.3341, 0.9994, 0.5965], ["C", 0.1676, 0.1668, 0.597], ["C", 0.33, 0.4979, 0.5962], ["C", 0.4989, 0.8323, 0.5963], ["C", 0.4993, 0.3329, 0.5961], ["C", 0.6654, 0.6687, 0.5966], ["C", 0.8374, 0.0068, 0.5969], ["C", 0.6664, 0.1687, 0.5963], ["C", 0.8321, 0.5027, 0.5965], ["C", 0.9991, 0.8339, 0.5973], ["C", 0.9999, 0.3384, 0.5965], ["Si", 0.1678, 0.6675, 0.5547], ["Si", 0.3334, 0.9995, 0.5544], ["Si", 0.1669, 0.1665, 0.5545], ["Si", 0.3322, 0.4995, 0.5543], ["Si", 0.499, 0.8325, 0.5543], ["Si", 0.4997, 0.3328, 0.5542], ["Si", 0.6665, 0.6669, 0.5542], ["Si", 0.8346, 0.0018, 0.5544], ["Si", 0.6667, 0.1671, 0.5543], ["Si", 0.8329, 0.5005, 0.5545], ["Si", 0.9997, 0.8332, 0.5547], ["Si", 0.9998, 0.3343, 0.5544], ["C", 0.1667, 0.5, 0.5403], ["C", 0.3333, 0.8333, 0.5403], ["C", 0.1667, 1.0, 0.5403], ["C", 0.3333, 0.3333, 0.5403], ["C", 0.5, 0.6667, 0.5403], ["C", 0.5, 0.1667, 0.5403], ["C", 0.6667, 0.5, 0.5403], ["C", 0.8333, 0.8333, 0.5403], ["C", 0.6667, 1.0, 0.5403], ["C", 0.8333, 0.3333, 0.5403], ["C", 0.0, 0.6667, 0.5403], ["C", 0.0, 0.1667, 0.5403], ["Si", 0.1667, 0.5, 0.4981], ["Si", 0.3333, 0.8333, 0.4981], ["Si", 0.1667, 1.0, 0.4981], ["Si", 0.3333, 0.3333, 0.4981], ["Si", 0.5, 0.6667, 0.4981], ["Si", 0.5, 0.1667, 0.4981], ["Si", 0.6667, 0.5, 0.4981], ["Si", 0.8333, 0.8333, 0.4981], ["Si", 0.6667, 1.0, 0.4981], ["Si", 0.8333, 0.3333, 0.4981], ["Si", 0.0, 0.6667, 0.4981], ["Si", 0.0, 0.1667, 0.4981], ["C", 0.1667, 0.6667, 0.4841], ["C", 0.3333, 0.0, 0.4841], ["C", 0.1667, 0.1667, 0.4841], ["C", 0.3333, 0.5, 0.4841], ["C", 0.5, 0.8333, 0.4841], ["C", 0.5, 0.3333, 0.4841], ["C", 0.6667, 0.6667, 0.4841], ["C", 0.8333, 0.0, 0.4841], ["C", 0.6667, 0.1667, 0.4841], ["C", 0.8333, 0.5, 0.4841], ["C", 0.0, 0.8333, 0.4841], ["C", 0.0, 0.3333, 0.4841], ["Si", 0.1667, 0.6667, 0.442], ["Si", 0.3333, 0.0, 0.442], ["Si", 0.1667, 0.1667, 0.442], ["Si", 0.3333, 0.5, 0.442], ["Si", 0.5, 0.8333, 0.442], ["Si", 0.5, 0.3333, 0.442], ["Si", 0.6667, 0.6667, 0.442], ["Si", 0.8333, 0.0, 0.442], ["Si", 0.6667, 0.1667, 0.442], ["Si", 0.8333, 0.5, 0.442], ["Si", 0.0, 0.8333, 0.442], ["Si", 0.0, 0.3333, 0.442], ["C", 1.0, 0.5, 0.4281], ["C", 0.1667, 0.8333, 0.4281], ["C", 0.0, 0.0, 0.4281], ["C", 0.1667, 0.3333, 0.4281], ["C", 0.3333, 0.6667, 0.4281], ["C", 0.3333, 0.1667, 0.4281], ["C", 0.5, 0.5, 0.4281], ["C", 0.6667, 0.8333, 0.4281], ["C", 0.5, 1.0, 0.4281], ["C", 0.6667, 0.3333, 0.4281], ["C", 0.8333, 0.6667, 0.4281], ["C", 0.8333, 0.1667, 0.4281], ["Si", 1.0, 0.5, 0.386], ["Si", 0.1667, 0.8333, 0.386], ["Si", 0.0, 0.0, 0.386], ["Si", 0.1667, 0.3333, 0.386], ["Si", 0.3333, 0.6667, 0.386], ["Si", 0.3333, 0.1667, 0.386], ["Si", 0.5, 0.5, 0.386], ["Si", 0.6667, 0.8333, 0.386], ["Si", 0.5, 1.0, 0.386], ["Si", 0.6667, 0.3333, 0.386], ["Si", 0.8333, 0.6667, 0.386], ["Si", 0.8333, 0.1667, 0.386], ["C", 0.1667, 0.6667, 0.3719], ["C", 0.3333, 0.0, 0.3719], ["C", 0.1667, 0.1667, 0.3719], ["C", 0.3333, 0.5, 0.3719], ["C", 0.5, 0.8333, 0.3719], ["C", 0.5, 0.3333, 0.3719], ["C", 0.6667, 0.6667, 0.3719], ["C", 0.8333, 0.0, 0.3719], ["C", 0.6667, 0.1667, 0.3719], ["C", 0.8333, 0.5, 0.3719], ["C", 0.0, 0.8333, 0.3719], ["C", 0.0, 0.3333, 0.3719], ["H", 0.1667, 0.6667, 0.3481], ["H", 0.3333, 0.0, 0.3481], ["H", 0.1667, 0.1667, 0.3481], ["H", 0.3333, 0.5, 0.3481], ["H", 0.5, 0.8333, 0.3481], ["H", 0.5, 0.3333, 0.3481], ["H", 0.6667, 0.6667, 0.3481], ["H", 0.8333, 0.0, 0.3481], ["H", 0.6667, 0.1667, 0.3481], ["H", 0.8333, 0.5, 0.3481], ["H", 0.0, 0.8333, 0.3481], ["H", 0.0, 0.3333, 0.3481], ["Si", 0.9982, 0.4998, 0.0023], ["Si", 0.165, 0.8329, 0.0019], ["Si", 0.9988, 0.9991, 0.999], ["Si", 0.1628, 0.3311, 0.9993], ["Si", 0.3328, 0.6658, 0.0012], ["Si", 0.3369, 0.1634, 0.9991], ["Si", 0.5028, 0.4994, 0.9982], ["Si", 0.6666, 0.8297, 0.9988], ["Si", 0.5032, 0.9941, 0.0003], ["Si", 0.6671, 0.3307, 0.9986], ["Si", 0.8336, 0.6643, 0.9987], ["Si", 0.8297, 0.1642, 0.0002], ["C", 0.1671, 0.6671, 0.0148], ["C", 0.3352, 0.9968, 0.0138], ["C", 0.1681, 0.1659, 0.0125], ["C", 0.3332, 0.4979, 0.0126], ["C", 0.5007, 0.8285, 0.0142], ["C", 0.5002, 0.3326, 0.0127], ["C", 0.6671, 0.6649, 0.0131], ["C", 0.8319, 0.9974, 0.0132], ["C", 0.6643, 0.1639, 0.0143], ["C", 0.8316, 0.4983, 0.014], ["C", 0.9991, 0.8329, 0.0137], ["C", 0.9986, 0.3318, 0.0143], ["Si", 0.1669, 0.667, 0.0567], ["Si", 0.334, 0.9997, 0.0561], ["Si", 0.167, 0.1667, 0.0553], ["Si", 0.3336, 0.4994, 0.0556], ["Si", 0.5005, 0.8325, 0.0562], ["Si", 0.5001, 0.3334, 0.0553], ["Si", 0.6667, 0.6663, 0.0555], ["Si", 0.8327, 0.999, 0.0556], ["Si", 0.666, 0.1663, 0.0559], ["Si", 0.8323, 0.4994, 0.0559], ["Si", 0.9994, 0.8332, 0.0559], ["Si", 0.9995, 0.3327, 0.0562], ["C", 0.1667, 0.5, 0.07], ["C", 0.3333, 0.8333, 0.07], ["C", 0.1667, 1.0, 0.07], ["C", 0.3333, 0.3333, 0.07], ["C", 0.5, 0.6667, 0.07], ["C", 0.5, 0.1667, 0.07], ["C", 0.6667, 0.5, 0.07], ["C", 0.8333, 0.8333, 0.07], ["C", 0.6667, 1.0, 0.07], ["C", 0.8333, 0.3333, 0.07], ["C", 0.0, 0.6667, 0.07], ["C", 0.0, 0.1667, 0.07], ["Si", 0.1667, 0.5, 0.1121], ["Si", 0.3333, 0.8333, 0.1121], ["Si", 0.1667, 1.0, 0.1121], ["Si", 0.3333, 0.3333, 0.1121], ["Si", 0.5, 0.6667, 0.1121], ["Si", 0.5, 0.1667, 0.1121], ["Si", 0.6667, 0.5, 0.1121], ["Si", 0.8333, 0.8333, 0.1121], ["Si", 0.6667, 1.0, 0.1121], ["Si", 0.8333, 0.3333, 0.1121], ["Si", 0.0, 0.6667, 0.1121], ["Si", 0.0, 0.1667, 0.1121], ["C", 0.1667, 0.6667, 0.1262], ["C", 0.3333, 0.0, 0.1262], ["C", 0.1667, 0.1667, 0.1262], ["C", 0.3333, 0.5, 0.1262], ["C", 0.5, 0.8333, 0.1262], ["C", 0.5, 0.3333, 0.1262], ["C", 0.6667, 0.6667, 0.1262], ["C", 0.8333, 0.0, 0.1262], ["C", 0.6667, 0.1667, 0.1262], ["C", 0.8333, 0.5, 0.1262], ["C", 0.0, 0.8333, 0.1262], ["C", 0.0, 0.3333, 0.1262], ["Si", 0.1667, 0.6667, 0.1682], ["Si", 0.3333, 0.0, 0.1682], ["Si", 0.1667, 0.1667, 0.1682], ["Si", 0.3333, 0.5, 0.1682], ["Si", 0.5, 0.8333, 0.1682], ["Si", 0.5, 0.3333, 0.1682], ["Si", 0.6667, 0.6667, 0.1682], ["Si", 0.8333, 0.0, 0.1682], ["Si", 0.6667, 0.1667, 0.1682], ["Si", 0.8333, 0.5, 0.1682], ["Si", 0.0, 0.8333, 0.1682], ["Si", 0.0, 0.3333, 0.1682], ["C", 1.0, 0.5, 0.1821], ["C", 0.1667, 0.8333, 0.1821], ["C", 0.0, 0.0, 0.1821], ["C", 0.1667, 0.3333, 0.1821], ["C", 0.3333, 0.6667, 0.1821], ["C", 0.3333, 0.1667, 0.1821], ["C", 0.5, 0.5, 0.1821], ["C", 0.6667, 0.8333, 0.1821], ["C", 0.5, 1.0, 0.1821], ["C", 0.6667, 0.3333, 0.1821], ["C", 0.8333, 0.6667, 0.1821], ["C", 0.8333, 0.1667, 0.1821], ["Si", 1.0, 0.5, 0.2243], ["Si", 0.1667, 0.8333, 0.2243], ["Si", 0.0, 0.0, 0.2243], ["Si", 0.1667, 0.3333, 0.2243], ["Si", 0.3333, 0.6667, 0.2243], ["Si", 0.3333, 0.1667, 0.2243], ["Si", 0.5, 0.5, 0.2243], ["Si", 0.6667, 0.8333, 0.2243], ["Si", 0.5, 1.0, 0.2243], ["Si", 0.6667, 0.3333, 0.2243], ["Si", 0.8333, 0.6667, 0.2243], ["Si", 0.8333, 0.1667, 0.2243], ["C", 0.1667, 0.6667, 0.2383], ["C", 0.3333, 0.0, 0.2383], ["C", 0.1667, 0.1667, 0.2383], ["C", 0.3333, 0.5, 0.2383], ["C", 0.5, 0.8333, 0.2383], ["C", 0.5, 0.3333, 0.2383], ["C", 0.6667, 0.6667, 0.2383], ["C", 0.8333, 0.0, 0.2383], ["C", 0.6667, 0.1667, 0.2383], ["C", 0.8333, 0.5, 0.2383], ["C", 0.0, 0.8333, 0.2383], ["C", 0.0, 0.3333, 0.2383], ["H", 0.1667, 0.6667, 0.2621], ["H", 0.3333, 0.0, 0.2621], ["H", 0.1667, 0.1667, 0.2621], ["H", 0.3333, 0.5, 0.2621], ["H", 0.5, 0.8333, 0.2621], ["H", 0.5, 0.3333, 0.2621], ["H", 0.6667, 0.6667, 0.2621], ["H", 0.8333, 0.0, 0.2621], ["H", 0.6667, 0.1667, 0.2621], ["H", 0.8333, 0.5, 0.2621], ["H", 0.0, 0.8333, 0.2621], ["H", 0.0, 0.3333, 0.2621], ["Lu", 0.1806, 0.0567, 0.809], ["O", 0.5113, 0.9979, 0.6466], ["O", 0.4851, 0.6994, 0.9132], ["Al", 0.3098, 0.7676, 0.8227], ["O", 0.6911, 0.6718, 0.8082], ["Lu", 0.1182, 0.2279, 0.8665], ["O", 0.9203, 0.0998, 0.6982], ["O", 0.4255, 0.5215, 0.7872], ["Al", 0.5932, 0.9189, 0.7794], ["O", 0.0546, 0.1764, 0.7502], ["O", 0.2858, 0.9205, 0.827], ["O", 0.9821, 0.518, 0.856], ["Al", 0.9941, 0.026, 0.9254], ["O", 0.8271, 0.1692, 0.9644], ["Al", 0.7653, 0.5521, 0.7228], ["O", 0.0148, 0.5183, 0.9658], ["Al", 0.992, 0.525, 0.8168], ["O", 0.627, 0.4302, 0.8338], ["Lu", 0.6865, 0.3542, 0.8723], ["O", 0.986, 0.9077, 0.7855], ["Lu", 0.2392, 0.1512, 0.7324], ["O", 0.4895, 0.8054, 0.8107], ["O", 0.7315, 0.089, 0.7917], ["O", 0.6781, 0.856, 0.6452], ["O", 0.1671, 0.8431, 0.6478], ["O", 0.3206, 0.6683, 0.9633], ["O", 0.8745, 0.7542, 0.8462], ["Al", 0.069, 0.1608, 0.6713], ["O", 0.2284, 0.2583, 0.6935], ["O", 0.4928, 0.4935, 0.6453], ["O", 0.8703, 0.3392, 0.8089], ["O", 0.6657, 0.339, 0.6472], ["O", 0.8323, 0.1907, 0.6478], ["Lu", 0.5544, 0.3902, 0.7885], ["Al", 0.7899, 0.17, 0.8276], ["Al", 0.1194, 0.638, 0.8793], ["O", 0.6669, 0.148, 0.8552], ["O", 0.4892, 0.507, 0.7012], ["O", 0.5042, 0.5084, 0.961], ["Al", 0.163, 0.669, 0.9484], ["O", 0.935, 0.6229, 0.7955], ["Lu", 0.4881, 0.3318, 0.6763], ["O", 0.1633, 0.048, 0.9134], ["O", 0.6366, 0.2657, 0.7646], ["O", 0.545, 0.0338, 0.7045], ["Al", 0.6034, 0.2033, 0.7262], ["Lu", 0.1902, 0.387, 0.783], ["O", 0.3533, 0.9467, 0.9191], ["Al", 0.9704, 0.252, 0.7263], ["Lu", 0.1206, 0.5927, 0.7346], ["Lu", 0.9982, 0.7788, 0.6811], ["O", 0.5237, 0.6306, 0.8516], ["O", 0.7916, 0.7257, 0.7088], ["Al", 0.5254, 0.6611, 0.8128], ["Al", 0.4437, 0.855, 0.72], ["O", 0.8223, 0.6757, 0.6482], ["O", 0.0525, 0.4048, 0.7011], ["Al", 0.8041, 0.2663, 0.7712], ["Lu", 0.3291, 0.4895, 0.9359], ["O", 0.0853, 0.9468, 0.7149], ["Al", 0.9888, 0.8568, 0.8754], ["Lu", 0.9594, 0.3317, 0.9364], ["O", 0.0015, 0.9985, 0.963], ["Lu", 0.9004, 0.9324, 0.7418], ["Lu", 0.2765, 0.4864, 0.683], ["Al", 0.7784, 0.1252, 0.8861], ["O", 0.88, 0.864, 0.9052], ["O", 0.1806, 0.5948, 0.8051], ["Lu", 0.5258, 0.6305, 0.7415], ["O", 0.894, 0.1398, 0.8541], ["O", 0.105, 0.7916, 0.8848], ["O", 0.3297, 0.2147, 0.7773], ["O", 0.6681, 0.3246, 0.9629], ["O", 0.9709, 0.1648, 0.9085], ["O", 0.1626, 0.2543, 0.8202], ["Al", 0.6838, 0.6066, 0.8508], ["O", 0.6946, 0.5581, 0.8888], ["O", 0.7826, 0.2039, 0.7304], ["O", 0.6607, 0.5367, 0.7532], ["O", 0.8335, 0.665, 0.9628], ["O", 0.6462, 0.9998, 0.9107], ["O", 0.2977, 0.6998, 0.8616], ["O", 0.5541, 0.7917, 0.7031], ["O", 0.4481, 0.8859, 0.7573], ["O", 0.423, 0.167, 0.7115], ["O", 0.3378, 0.6471, 0.6483], ["O", 0.1384, 0.5755, 0.9149], ["Lu", 0.7068, 0.6723, 0.9295], ["O", 0.3441, 0.1562, 0.6472], ["Al", 0.2421, 0.9908, 0.9405], ["Lu", 0.6377, 0.6805, 0.6721], ["O", 0.2823, 0.4375, 0.8886], ["O", 0.6826, 0.3769, 0.7052], ["O", 0.2658, 0.7876, 0.7062], ["O", 0.6551, 0.8199, 0.9615], ["O", 0.1221, 0.0281, 0.8568], ["Lu", 0.3136, 0.0067, 0.8764], ["Al", 0.3983, 0.622, 0.8779], ["Al", 0.5496, 0.8649, 0.9371], ["O", 0.7912, 0.2832, 0.9054], ["O", 0.4886, 0.2102, 0.8921], ["O", 0.5138, 0.9755, 0.964], ["O", 0.6851, 0.8436, 0.7605], ["O", 0.1542, 0.3402, 0.9623], ["O", 0.997, 0.3828, 0.7591], ["Al", 0.8796, 0.7436, 0.8058], ["O", 0.1457, 0.3182, 0.6468], ["O", 0.2928, 0.5468, 0.7353], ["Lu", 0.3498, 0.9847, 0.6756], ["O", 0.9418, 0.5921, 0.7107], ["Lu", 0.8602, 0.3844, 0.6757], ["Lu", 0.6947, 0.0104, 0.6766], ["Lu", 0.573, 0.1555, 0.9314], ["O", 0.0005, 0.527, 0.6462], ["O", 0.0099, 0.0061, 0.6486], ["O", 0.165, 0.826, 0.9635], ["O", 0.345, 0.1422, 0.963]]}, "definitions": "The barrier for holes is the channel's valence edge less the insulator's, and that for electrons is the insulator's conduction edge less the channel's. By our own rule, the glass's valence edge passes over one filled level for every 20 anions, which in oxides usually puts it 0.2 to 0.7 eV under the highest, and with nitrogen can put it further. Its conduction edge passes over up to as many empty levels that are spread over fewer than ten atoms.", "run_times": ["r²SCAN and HSE06 on the channel's crystal (8 atoms): 8 s on 16 vCPUs (Intel Xeon).", "melt, quench and vibrations of the glass with PET-MAD, 6 runs (110 atoms): 2,992 to 3,443 s each on 4 vCPUs (AMD EPYC).", "r²SCAN relaxation of the glass in the DFT code, 6 runs (110 atoms): 153 to 963 s each on 16 vCPUs (AMD EPYC, Intel Xeon).", "levels of the glass in the DFT code, once with HSE06 and twice with dielectric-dependent PBE0, 6 runs (110 atoms): 305 to 1,086 s each on 16 vCPUs (AMD EPYC, Intel Xeon).", "melt and quench of the insulator on the channel with PET-MAD, 10 runs (285 atoms): 688 to 1,460 s each on 16 vCPUs (AMD EPYC, Intel Xeon).", "r²SCAN relaxation of the stack in the DFT code, 10 runs (381 atoms): 177 to 743 s each on 16 vCPUs (AMD EPYC, Intel Xeon)."]}